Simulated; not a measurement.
{"formula": "Nb4AuC2Sb", "space_group": "P-6m2", "property": "Bader charges", "method": {"name": "r²SCAN, with Bader's analysis of the density", "program": "our DFT code", "known_error": "In our tests on over 100 crystals, our DFT code's and VASP's mean charges of an element differed by 0.01 e in the median, and by about 0.3 e at most, in perchlorates, where our DFT code's match a calculation with all the electrons."}, "notes": ["Sites are numbered by element in the order of the structure's list, and are given only where an element's atoms differ by 0.05 e or more.", "A Bader charge is not an oxidation state: in a salt it's usually smaller, and in an alloy it also counts how the atoms share the space.", "Our own script averages the atoms' charges, and gives any maximum of the density on a bond between two like atoms of a non-metal or metalloid to those atoms.", "Electrons between the atoms, as in an electride, count as an atom's unless the density has a maximum there.", "The values leave out spin–orbit coupling."], "structure": {"cell": {"a": 3.281, "c": 13.266}, "sites": [["Nb", "2g", 0, 0, 0.3353], ["Nb", "2h", "1/3", "2/3", 0.1648], ["Au", "1a", 0, 0, 0], ["C", "2i", "2/3", "1/3", 0.2481], ["Sb", "1d", "1/3", "2/3", 0.5]], "relaxed_in": "r²SCAN", "starting_structure": "a calculated one from the Open Quantum Materials Database"}, "values": {"mean_charges_e": {"Nb": 1.43, "Au": -1.12, "C": -1.9, "Sb": -0.79}, "charges_of_unlike_sites_e": {"Nb1": 1.3, "Nb2": 1.55}, "mean_basin_volumes_Å3": {"Nb": 13.1, "Au": 23.9, "C": 11.7, "Sb": 23.8}}, "ground_state": {"method": "r²SCAN", "program": "our DFT code", "energy_above_hull_meV_per_atom": 52, "magnetic_order": "none"}, "run_times": {"this_property": ["Our DFT code, r²SCAN single point with Bader charges (8 atoms, 900 k-points): 26 s on 4 vCPUs (AMD EPYC)."]}}